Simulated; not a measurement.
{"formula": "AgCu2RuF8", "space_group": "P-1", "property": "orbital make-up of the electronic states", "method": {"name": "r²SCAN+U (U = 3 eV on Cu), with Löwdin's projections of the states", "program": "our DFT code", "known_error": "In our tests on eleven compounds of Cr to Ni, VASP's U, which acts on other orbitals than our DFT code's, gave the d states 1 to 9 points more of the valence edge, in one made the lowest empty state another band's, and moved the d states' centre up by up to 0.4 eV and the anion's p down by up to 0.6 in the five where those were compared, while another choice of orbitals often changes a share by 10 to 60% of itself."}, "notes": ["Our DFT code projects the states on free atoms' orbitals, made orthogonal by Löwdin's method, and our own script averages over energy, so counts and shares are approximate.", "A shell's centre is the mean energy of the middle 80% of its filled states, over all its element's atoms, and its marks are the means around their 10% and 90% points. Its count includes its share of the bonds, so a formally empty shell has one too.", "What a shell has below the lowest energy that is counted, as in the 2s bands of N, O and F, is left out, so its count can be short.", "Energies are from the valence-band top, and states are counted down to −12 eV. A shell may have gaps between its marks, so its centre is a mean and needn't be a level. Weight in a distant band can pull a mark far out, and the centre too.", "The U lowers the filled states of the shell that it acts on and raises the empty ones, so these figures depend on its size.", "The shares of the highest filled and the lowest empty state are means over any states that are degenerate with them. Those within 0.3 eV can differ, since a flatter band nearby can outweigh that state.", "The rest of the states lies in shells that aren't named, such as most elements' outer s, or in no orbital, as between the atoms. Most metals' empty p shells aren't projected on, so their neighbours' counts and shares take in part of that weight.", "The remaining notes are on the crystal's structure and ground state.", "r²SCAN+U can choose the wrong magnetic order, or give one to a crystal that really has none.", "Where Cu is beyond divalent, the gap and the moments can be false: r²SCAN with a U gave both to LaCuO₃, whose films are paramagnetic metals (Wang et al., arXiv:2504.07369, 2025)."], "caution": "The crystal's structure or ground state is in some doubt; see the notes after the results.", "structure": {"cell": {"a": 4.799, "b": 4.817, "c": 6.925, "alpha": 82.34, "beta": 81.55, "gamma": 85.4}, "sites": [["Ag", "1a", 0, 0, 0], ["Cu", "2i", 0.4723, 0.4798, 0.2353], ["Ru", "1b", 0, 0, 0.5], ["F", "2i", 0.2139, 0.8012, 0.7058], ["F", "2i", 0.2604, 0.8409, 0.2798], ["F", "2i", 0.2501, 0.3134, 0.4687], ["F", "2i", 0.3018, 0.3536, 0.989]], "relaxed_in": "r²SCAN+U (U = 3 eV on Cu)", "starting_structure": "a calculated one from the Alexandria database"}, "values": {"filled_shells": {"Ag 4d": {"electrons_per_atom": 9.9, "centre_eV": -1.36, "lower_mark_eV": -3.0, "upper_mark_eV": -0.7}, "Cu 3d": {"electrons_per_atom": 9.2, "centre_eV": -4.49, "lower_mark_eV": -7.0, "upper_mark_eV": -2.9}, "Ru 4d": {"electrons_per_atom": 5.9, "centre_eV": -2.54, "lower_mark_eV": -7.4, "upper_mark_eV": -0.1}, "F 2p": {"electrons_per_atom": 5.6, "centre_eV": -5.35, "lower_mark_eV": -7.3, "upper_mark_eV": -3.1}}, "shares_within_0.3_eV_of_the_valence_band_top_percent": {"Ru 4d": 65, "F 2p": 18, "Ag 4d": 9, "Cu 3d": 7, "the rest": 2}, "shares_within_0.3_eV_of_the_conduction_band_bottom_percent": {"Cu 3d": 57, "Ru 4d": 21, "F 2p": 16, "Ag 4d": 1, "the rest": 4}, "shares_of_the_highest_filled_state_percent": {"Ru 4d": 58, "F 2p": 22, "Ag 4d": 14, "Cu 3d": 4, "the rest": 1}, "shares_of_the_lowest_empty_state_percent": {"Cu 3d": 62, "Ru 4d": 17, "F 2p": 14, "Ag 4d": 2, "the rest": 5}}, "ground_state": {"method": "r²SCAN+U", "program": "our DFT code", "energy_above_hull_meV_per_atom": 57, "magnetic_order": "antiferromagnetic", "kind_of_order_is_decided_in_this_method": false}, "notes_on_the_results": {"notes": ["The remaining notes are on the crystal's structure and ground state.", "The magnetic order is undecided, since the lowest states are too close to rank with confidence.", "The gap depends on the order: in r²SCAN+U and on the same k-points, another state, with a net moment of 3.0 μB per formula unit, has a gap that is 0.08 eV narrower.", "The electrons with a U may settle in several states, and this is the lowest that a search found in this cell.", "The crystal has moments on Ru, which has no U, and in our tests on such compounds the gap in r²SCAN+U was typically a third of HSE06's.", "The ground state leaves out spin–orbit coupling, which is strong on Ru, and can change or remove the moments, and with them the order and any gap."]}, "run_times": {"this_property": ["Our DFT code, r²SCAN+U single point with density of states (24 atoms, 108 k-points, 576-point k-mesh for the density of states, spin-polarised): 9.6 min on 16 vCPUs (AMD EPYC)."]}}